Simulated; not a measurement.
{"formula": "Mg2Pd8Sb", "space_group": "Immm", "property": "relaxed structure and formation energy", "method": {"name": "r²SCAN", "program": "dft", "known_error": "On alloys and other crystals with few anions or none in our tests, it missed measured formation enthalpies by 0.05 eV per atom and volumes by 1.5% on average. Its competing phases and elements may have used any of our builds. Put on one zero, their energies agreed within 0.13 meV per atom in nine of ten, but about one magnetic run in fifty ended in another state."}, "notes": ["A learned potential took the relaxation's first steps, and DFT finished it. No distortion of lower symmetry was looked for, except any that an order of spins or orbitals brings, so the crystal may be unstable against one.", "The values with spin–orbit coupling rest on a further run, with no atom moved. All the others leave it out.", "The hull is built from a list of measured and predicted phases of these elements, in the same method. Most of those were relaxed by a learned potential and then loosely by DFT, which in a few left the potential's cell as it was.", "In our tests the cohesive energies of 22 transition metals missed by 0.4 eV per atom on average, and a compound carries its elements' errors in proportion.", "The states at the Fermi level are averaged over about 0.1 eV.", "A label such as Pd1 counts that element's sites, in the structure's order.", "The formation energy is relative to hcp Mg, fcc Pd (ferromagnetic in r²SCAN, unlike the real metal; the moments lower that metal by about 10 meV per Pd atom) and rhombohedral Sb."], "values": {"formation_energy_eV_per_atom": -0.439, "energy_above_hull_meV_per_atom": 55, "cohesive_energy_eV_per_atom": 3.96, "band_gap_eV": 0.0, "states_at_fermi_level_per_eV_per_atom": 0.32, "unenhanced_sommerfeld_coefficient_mJ_per_K2_per_mol_of_atoms": 0.76, "density_g_per_cm3": 9.48, "volume_Å3_per_atom": 16.26, "magnetic_order": "none", "formation_energy_with_spin_orbit_eV_per_atom": -0.434, "band_gap_with_spin_orbit_eV": 0.0, "states_at_fermi_level_with_spin_orbit_per_eV_per_atom": 0.33, "dimensions_of_bonding": 3, "is_polar": false, "nearest_neighbours_Å": {"Pd–Sb": 2.55, "Mg–Pd": 2.68, "Pd–Pd": 2.73}, "neighbours": {"Mg": "12 Pd at 2.68 to 2.93 Å [anticuboctahedron]", "Pd1": "2 Sb at 2.72 Å, 8 Pd at 2.76 to 3.09 Å and 2 Mg at 2.91 Å", "Pd2": "8 Pd (2 at 2.75, 4 at 2.76 and 2 at 2.87 Å) and 4 Mg (2 at 2.90 and 2 at 2.93 Å)", "Pd3": "1 Sb at 2.55 Å, 3 Mg (2 at 2.68 and 1 at 2.73 Å) and 6 Pd at 2.73 to 3.02 Å", "Sb": "8 Pd (4 at 2.55 and 4 at 2.72 Å) [cube]"}, "lowest_mixture_of_other_formulas": [{"formula": "MgPd5Sb", "space_group": "P4/mmm", "share_of_atoms": 0.636, "formation_energy_eV_per_atom": -0.508, "structure_is_by_analogy": true}, {"formula": "MgPd3", "space_group": "I4/mmm", "share_of_atoms": 0.364, "formation_energy_eV_per_atom": -0.471, "structure_is_from": "the Materials Project"}], "energy_above_that_mixture_meV_per_atom": 55}, "structure": {"cell": {"a": 4.488, "b": 5.846, "c": 13.639}, "sites": [["Mg", "4i", 0, 0, 0.1877], ["Pd", "4g", 0, 0.236, 0], ["Pd", "4j", 0.5, 0, 0.3229], ["Pd", "8l", 0, 0.2662, 0.3522], ["Sb", "2c", 0.5, 0.5, 0]], "relaxed_in": "r²SCAN", "before_relaxation": {"source": "a calculated one from the Alexandria database", "space_group": "Immm", "cell": {"a": 4.533, "b": 5.901, "c": 13.744}, "sites": [["Mg", "4i", 0, 0, 0.1872], ["Pd", "4g", 0, 0.2368, 0], ["Pd", "4j", 0.5, 0, 0.323], ["Pd", "8l", 0, 0.2658, 0.3522], ["Sb", "2c", 0.5, 0.5, 0]]}}, "notes_on_the_results": {"notes": ["Another structure of this formula, one from Alexandria in space group C2/m, lies 30 meV per atom below the crystal. That structure has a formation energy of −0.469 eV per atom and 15.7 Å³ per atom, and is listed with 11 atoms in its primitive cell. On its own mesh of k-points, that structure's gap is zero in r²SCAN.", "No lower state came from starting with parallel spins."]}, "run_times": {"relaxation_and_ground_state": ["The learned potential PET-MAD, first guess at the structure, which DFT may not use (11 atoms): 8 s on 4 vCPUs (AMD EPYC).", "r²SCAN single point, 5 runs (11 atoms): from 11 s (200 k-points, light settings) to 26 s (480 k-points) on 4 vCPUs (Intel Xeon), summing to 1.7 min.", "r²SCAN relaxation, 2 runs (11 atoms): 12 s (240 k-points, 6 steps) and 13 s (480 k-points, 4 steps) on 16 vCPUs (Intel Xeon).", "r²SCAN single point with band energies (11 atoms, 240 k-points, bands at 220 k-points): 17 s on 16 vCPUs (Intel Xeon).", "r²SCAN single point with density of states (11 atoms, 135 k-points, 1,080-point k-mesh for the density of states): 12 s on 16 vCPUs (Intel Xeon).", "r²SCAN+SOC single point with density of states (11 atoms, 135 k-points, 1,080-point k-mesh for the density of states): 41 s on 16 vCPUs (Intel Xeon).", "Together these used 33 vCPU-minutes."]}}